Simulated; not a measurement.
{"formula": "Y3BC3", "space_group": "P4/mmm", "property": "Bader charges", "method": {"name": "r²SCAN, with Bader's analysis of the density", "program": "our DFT code", "known_error": "In our tests on over 100 crystals, our DFT code's and VASP's mean charges of an element differed by 0.01 e in the median, and by about 0.3 e at most, in perchlorates, where our DFT code's match a calculation with all the electrons."}, "notes": ["Sites are numbered by element in the order of the structure's list, and are given only where an element's atoms differ by 0.05 e or more.", "A Bader charge is not an oxidation state: in a salt it's usually smaller, and in an alloy it also counts how the atoms share the space.", "Our own script averages the atoms' charges, and gives any maximum of the density on a bond between two like atoms of a non-metal or metalloid to those atoms.", "Electrons between the atoms, as in an electride, count as an atom's unless the density has a maximum there."], "values": {"mean_charges_e": {"Y": 1.83, "B": 1.63, "C": -2.38}, "charges_of_unlike_sites_e": {"C1": -2.15, "C2": -2.49}, "mean_basin_volumes_Å3": {"Y": 14.4, "B": 5.5, "C": 19.4}}, "structure": {"cell": {"a": 3.629, "c": 8.112}, "sites": [["Y", "1a", 0, 0, 0], ["Y", "2h", 0.5, 0.5, 0.2892], ["B", "1b", 0, 0, 0.5], ["C", "1c", 0.5, 0.5, 0], ["C", "2g", 0, 0, 0.3197]], "relaxed_in": "r²SCAN", "starting_structure": "a calculated one, made by putting other elements into a structure from the Materials Project or the Crystallography Open Database and relaxing it with the learned potential PET-OMat"}, "ground_state": {"method": "r²SCAN", "program": "our DFT code", "energy_above_hull_meV_per_atom": 10, "magnetic_order": "none"}, "notes_on_the_results": {"notes": ["The remaining notes are on the crystal's structure and ground state.", "The crystal lies 10 meV per atom above another structure of this formula, one built by analogy with a form of Lu₃BC₃, in space group Cmcm."]}, "run_times": {"this_property": ["Our DFT code, r²SCAN single point with Bader charges (7 atoms, 784 k-points): 11 s on 4 vCPUs (AMD EPYC)."]}}